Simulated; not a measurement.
{"formula": "Na2LuMoO4(PO4)", "space_group": "Ibca", "property": "point defect", "of": {"defect": "N on O's site", "site": ["O", "16f", 0.0387, 0.1296, 0.7701]}, "method": {"name": "HSE06 supercell at one k-point, with the atoms held where r²SCAN left them after a search in PBEsol, and corrected for its size", "program": "VASP 6.6.1, with our DFT code for the band gap and the permittivities, and pydefect 0.10.1 for the correction"}, "notes": ["The remaining notes are on the crystal's structure and ground state.", "In a wide-gap oxide of Ti, V, Nb, Ta, Mo or W, the gap in r²SCAN is typically 0 to 15% below the measured edge of absorption, by our tests."], "caution": "Some of these results are doubtful; see the notes after them.", "values": {"host_band_gap_eV": 5.71, "stable_charges": [3, 1, 0, -1], "further_charges_may_be_stable": true, "transition_levels": [{"charges": "+3/+1", "above_valence_band_eV": 1.68, "below_conduction_band_eV": 4.03}, {"charges": "+1/0", "above_valence_band_eV": 2.45, "below_conduction_band_eV": 3.26}, {"charges": "0/-1", "above_valence_band_eV": 2.52, "below_conduction_band_eV": 3.19}]}, "structure": {"cell": {"a": 6.772, "b": 11.962, "c": 17.936}, "sites": [["Na", "16f", 0.0077, 0.0588, 0.1536], ["Lu", "8d", 0.25, 0.3207, 0], ["Mo", "8e", 0, 0.25, 0.3239], ["P", "8d", 0.25, 0.0676, 0], ["O", "16f", 0.0387, 0.1296, 0.7701], ["O", "16f", 0.0728, 0.1482, 0.0069], ["O", "16f", 0.214, 0.2278, 0.3802], ["O", "16f", 0.2402, 0.009, 0.5684]], "relaxed_in": "r²SCAN", "starting_structure": "a calculated one from the Materials Project"}, "ground_state": {"method": "r²SCAN", "program": "our DFT code", "energy_above_hull_meV_per_atom": 19, "magnetic_order": "none"}, "notes_on_the_results": {"notes": ["Charges from +3 to −1 were calculated, in a supercell of 104 atoms whose images lie 11.3 Å apart. There, at one mean-value k-point, away from Γ, VASP relaxed 21 defect structures with PBEsol, and then, with r²SCAN, the best at each charge that the defect held. A relaxation stops, often at its first step in the second functional, once it is predicted to gain under 4 meV more in the first or 8 meV in the second, and that gain is counted. One that runs out of steps may have up to 50 meV left. The size correction (after Kumagai and Oba) uses a static permittivity of 6 to 26 by axis. Of three sites it is on the one that is lowest at a charge of −1, by 0.09 and 0.46 eV in PBEsol. Its other charges were started only there, and on another site its levels may differ. Of the four sites that O has, only three were calculated.", "VASP then ran HSE06 on five of the defect's structures and on the perfect cell, with the atoms held. Those are the states that were stable in r²SCAN or might become so, and the hybrid hasn't tested any other charge. The valence-band top is the perfect cell's highest level, moved by r²SCAN's step from its k-point to the true top, and the gap of 5.7 eV is HSE06's by our DFT code.", "As the Fermi level rises through the gap, the defect's charge goes from +3 to +1, then 0, then −1. (+3/+1) lies 1.68 eV above the valence-band top and 4.03 eV below the conduction-band bottom. It takes more than one electron at once, but there the charge +2 lies 0.03 eV higher, so near that a negative U isn't shown. (+1/0) lies 2.45 eV above the valence-band top and 3.26 eV below the conduction-band bottom. (0/−1) lies 2.52 eV above the valence-band top and 3.19 eV below the conduction-band bottom.", "Counting from the valence-band top, the study from r²SCAN's energies, in the same gap, has (+3/+2) at 1.50 eV; (+2/+1) at 1.62 eV; (+1/0) at 2.30 eV; (0/−1) at 2.59 eV.", "At a charge of −1, it has 1 Mo at 1.71 Å, where O had 1 Mo at 1.75 Å. At a charge of 0, with one unpaired electron and 69% of the atoms' spin on one N, it has 1 Mo at 1.84 Å, where O had 1 Mo at 1.75 Å. At a charge of +1, it has 1 O at 1.45 Å and 1 Mo at 1.88 Å, where O had 1 Mo at 1.75 Å, and lies 1.0 Å off the site, and one O atom has moved 1.1 Å towards the defect's site. At a charge of +3, it has 2 O at 1.41 Å, where O had 1 Mo at 1.75 Å (of which 1 Mo is now 2.09 Å away), and lies 1.7 Å off the site, and 2 O atoms have moved 0.9 to 1.0 Å towards the defect's site.", "At a charge of +3, HSE06 leaves a force of 0.8 eV/Å, net of any in the perfect cell, on an atom, so that state might gain up to some tenths of an eV by relaxing.", "No charge more positive than +3 was calculated, though it may reach one, so a level may be missing. Only the nearest neighbours are listed, so longer bonds may be left out.", "The charge 0 is stable by only 0.03 eV, which is within this method's error, so it may not be stable at all. In such a compound of Mo, HSE06's gap may be too wide as well as too narrow, and the levels' depths err with it."], "on_the_method": {"known_error": "Only two deep acceptors' levels were checked, which were 0.06 and 0.13 eV deeper than measured."}}, "run_times": {"this_property": ["Our DFT code, r²SCAN single point (52 atoms, 16 k-points): 37 s on 4 vCPUs (Intel Xeon).", "Our DFT code, HSE06 single point with band energies (52 atoms, 16 k-points, bands at 2 k-points): 4.6 min on 32 vCPUs (Intel Xeon).", "Our DFT code, r²SCAN single point with band energies (52 atoms, 45 k-points, bands at 4 k-points): 22 s on 16 vCPUs (Intel Xeon).", "Our DFT code, r²SCAN DFPT Γ-point phonons, permittivity and Born charges with their ground state (52 atoms, 16 k-points, further k-points of its own for the field's response): 9.2 min on 16 vCPUs (Intel Xeon).", "pydefect, finite-size charge corrections, 26 runs: 2 to 5 s each on 4 vCPUs, summing to 73 s.", "Its runs, timed or not, include those on the perfect crystal, and the semilocal search for the defect's structures."]}}